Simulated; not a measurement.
{"molecule": "SiBrI", "what": "The cross section and rate for the ionisation of bromoiodosilylene by electrons, with its polarisability, in the gas", "formula": "BrISi", "about": "Each species is calculated as one molecule in vacuum, in its lowest form found. Molecules are chosen to fill series, and some have never been made.", "series": ["The ions of MBrI, in the gas", "The ions of SiIX, in the gas", "The ions of SiBrX, in the gas", "The ions of SiHₙBrI, in the gas", "The ions of SiFₙBrI, in the gas", "The ions of SiClₙBrI, in the gas", "The ions of SiBrₙI, in the gas", "The ions of SiBr₂₋ₙIₙ, in the gas", "The ions of SiBrIₙ, in the gas"], "method": {"structure": "The lowest form found of the neutral, a singlet, from starts that the learned potential OrbMol-v2 proposed. It was relaxed in ωB97X-D3(BJ), in PySCF.", "cross_section": "The binary-encounter-Bethe (BEB) model of Kim and Rudd (Phys. Rev. A 50, 3954), a formula with no fitted constant, on the binding and kinetic energies of Hartree–Fock orbitals from PySCF 2.15.1. Those are in def2-TZVP. The level with the largest share (93%) of the orbital that ωB97X-D3(BJ)'s ion lacks is moved to ωB97M-V's vertical ionisation energy, as is any that lies above that, and the others keep Hartree–Fock's energies, which are often too deep. The rates depend strongly on those levels, so they're rougher than the peak. It's the total over all the ions that a collision gives, but leaves out excitation followed by autoionisation. Orbitals of like energies are listed together. Atoms beyond Ne have that basis uncontracted, and SBKJC core potentials, after Huo and Kim (Chem. Phys. Lett. 319, 576). Ionisation from those cores is left out.", "on_G₀W₀'s_levels": "The same sum, on ωB97X-D3(BJ)'s orbitals in that basis, with their binding energies from PySCF's G₀W₀ (density-fitted, by analytic continuation), and with no level moved. Each estimates a band of the photoelectron spectrum, without spin–orbit coupling, though beyond about 20 eV a real band often breaks up into satellites. Levels that DFT puts deeper than 40 eV only keep DFT's energies, and are marked so. A level's make-up is Löwdin's, in the free atoms' orbitals.", "dipole_and_polarisability": "ωB97M-V without its VV10 term, in PySCF, with all electrons in x2c-TZVPPall and diffuse functions. The polarisability is the electronic part alone, from the dipole in small static fields."}, "checks_against_measurements": ["On 13 measured peak cross sections of main-group molecules (etchants, CO2 and halides of Si, Ga, Ge and Sn), BEB on Hartree–Fock's levels is off by a mean of 1.54 Å² (20.6%), and it misses the limits that were set beforehand (20% in values, 50% in their differences, and 85% of those with the right sign). Its mean signed error is -9.8%, and its largest is 3.71 Å². Its differences between related molecules are 38% off, and 10 of the 11 that are clearly not zero have the right sign. On those 13, BEB on G₀W₀'s levels is off by 22.7%, and misses the limits too. On 7 more (alcohols, oxides of nitrogen and C2H2), which are too few to judge, the two are off by 12.5% and 20.6%, or 16.1% and 19.5% with a rough value for SiMe4.", "The rates, and the cross sections away from the peak, aren't checked.", "On 240 measured photoelectron bands up to 20 eV, of 50 small closed-shell molecules with no metal (matched in order), G₀W₀ is off by a mean of 0.24 eV (1.6%) and at most 1.0 eV, which passes the limit of 3% that was set beforehand. On 58 measured first bands of closed shells, many with heavy atoms, G₀W₀ is off by a mean of 0.15 eV (1.3%) and at most 0.5 eV, which passes the limit of 3% that was set beforehand. Radicals' aren't checked.", "On 16 measured polarisabilities (of hydrides, halides, three metallocenes and OsO4), ωB97M-V is off by a mean of 0.31 Å³ (3.6%), which passes the limit of 6% that was set beforehand, as do its trends. It had no case like this one, so this counts as unchecked."], "vertical_ionisation_energy_eV": {"ωB97M-V": 9.26, "PBE0-D3(BJ)": 9.11, "r²SCAN-D4": 9.01, "B2GP-PLYP-D3(BJ)": 9.14, "CCSD(T)": 9.23}, "Hartree–Fock_orbitals_[binding_eV,kinetic_eV,electrons]": [[9.4, 14.3, 2, "moved to the ionisation energy"], [10.3, 15.3, 2], [10.6, 13.3, 2], [12.2, 15.8, 2], [12.5, 14.8, 2], [13.1, 15.7, 2], [17.3, 11.9, 2], [24.8, 9.9, 2], [28.6, 12.5, 2]], "BEB_cross_section_Å²": {"10 eV": 0.177, "12 eV": 1.2, "15 eV": 3.57, "20 eV": 6.9, "30 eV": 10.6, "50 eV": 12.6, "70 eV": 12.4, "100 eV": 11.3, "200 eV": 8.22, "500 eV": 4.49, "1000 eV": 2.64}, "its_peak": {"eV": 56, "Å²": 12.7}, "BEB_rate_coefficient_for_Maxwellian_electrons_m³_per_s": {"kT = 2 eV": {"value": 6.1e-16, "with_the_methods'_highest_and_lowest_ionisation_energies": [6.1e-16, 6.6e-16]}, "kT = 3 eV": {"value": 4.5e-15, "with_the_methods'_highest_and_lowest_ionisation_energies": [4.5e-15, 4.7e-15]}, "kT = 5 eV": {"value": 2.5e-14, "with_the_methods'_highest_and_lowest_ionisation_energies": [2.5e-14, 2.6e-14]}, "kT = 10 eV": {"value": 1.1e-13, "with_the_methods'_highest_and_lowest_ionisation_energies": [1.1e-13, 1.1e-13]}}, "on_G₀W₀'s_levels": {"G₀W₀_levels_[binding_eV,kinetic_eV,electrons,make-up]": [[9.4, 14.8, 2, "33% I 5p, 24% Si 3p"], [10.0, 15.8, 2, "68% I 5p, 29% Br 4p"], [10.3, 13.8, 2, "81% I 5p"], [11.8, 15.0, 4, "68% Br 4p"], [12.5, 15.8, 2, "41% Br 4p, 34% I 5p"], [16.1, 11.8, 2, "46% Si 3s, 25% Br 4p"], [21.4, 10.1, 2, "81% I 5s"], [24.5, 12.6, 2, "83% Br 4s"]], "BEB_cross_section_Å²": {"10 eV": 0.152, "12 eV": 1.39, "15 eV": 4.06, "20 eV": 7.62, "30 eV": 11.6, "50 eV": 13.6, "70 eV": 13.4, "100 eV": 12.2, "200 eV": 8.76, "500 eV": 4.77, "1000 eV": 2.8}, "its_peak": {"eV": 54, "Å²": 13.7}, "BEB_rate_coefficient_for_Maxwellian_electrons_m³_per_s": {"kT = 2 eV": 6.9e-16, "kT = 3 eV": 5e-15, "kT = 5 eV": 2.8e-14, "kT = 10 eV": 1.2e-13}, "agreement": "Its first level, at 9.37 eV, is within 1% of ωB97M-V's vertical ionisation energy without its spin–orbit shift. Its peak is 8% above that on Hartree–Fock's levels, and its rate at kT = 3 eV is 13% above theirs."}, "in_ωB97M-V": {"dipole_moment_D": 0.93, "mean_polarisability_Å³": 13.3}, "atoms_in_ωB97X-D3(BJ)_Å": "Si 0.000 0.000 0.000; Br -0.058 -2.196 0.404; I 2.013 0.649 1.221", "run_times": ["ωB97X-D3(BJ) relaxations of a neutral species, with its vibrations, and its single points in four functionals and with spin–orbit coupling, and its ions at that structure, its Hartree–Fock orbitals and its dipole in small fields, in PySCF (3 atoms): 235 s on 4 vCPUs (AMD EPYC).", "ωB97X-D3(BJ) single points of a neutral and its cation, with the neutral's Hartree–Fock orbitals and G0W0 levels, in PySCF (3 atoms): 20 s on 4 vCPUs (AMD EPYC)."]}